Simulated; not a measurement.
{"step": "Ni(CH2CHCH2)2* → Ni(CH2CHCH2)(CH2CHCH)* + H*", "covered_by": "N(CH3)2*, 3 in the cell, or 2.9 a nm²", "face": "δ-Ni₂Si(100)", "about": "Part of a network of reactions for the thermal atomic layer deposition of Ni2Si on itself. The slab was cut from the crystal at rev-vdW-DF2's lattice (a = 5.016, b = 3.715, c = 7.040 Å), and is 6.9 Å thick, with its lowest 44% of atoms held and Ni outermost. In rev-vdW-DF2 it had the lowest surface energy, by only 1 to 3%, of 57 endings of 9 low-index faces that aren't polar, each in its smallest cell, at chemical potentials midway between those of the film's equilibria with its two neighbouring solids. In rev-vdW-DF2's tests of this slab with Cl, CO and an adatom, a finer k-mesh than the energies' moved an energy of adsorption by up to 0.007 eV (0.5%), a wider cell (where the site was the same) by 0.009 eV (0.7%), and more held layers by 0.07 eV (5.0%), where the percentages are of those energies' mean size. The film is taken to be this form of the crystal, though it may grow in another, or be amorphous.", "method": "Plane-wave PAW DFT in our DFT code. rev-vdW-DF2 made the structures and vibrations, from starts that learned potentials proposed, and r²SCAN+rVV10, optB88-vdW and RPBE are single points on those structures. optB88-vdW is close kin to rev-vdW-DF2, so their agreement shows little. RPBE has no dispersion, so it binds large fragments too weakly, to the slab and to each other. A star marks what is adsorbed. Energies are electronic, with no zero-point energy unless they say so. PET-MAD ran with D3 dispersion. The slab is Ni48Si24, with its lowest 32 atoms held, in a cell of 1.05 nm² by 25 Å, with a dipole correction. Its k-mesh is 2×2 shifted for structures and 3×3 for energies, which are extrapolated from a Gaussian smearing of 0.2 eV. Each energy had a search for lower electronic states. rev-vdW-DF2's also tested for a magnet, and the other methods have spin only where it found one. In a bond or a structure the slab's atoms are marked (s) and the layer's (l), and z is from the slab's highest atom under the layer alone. Atoms count as bonded within 1.22 times the sum of their covalent radii plus 0.1 Å, and hollows of different stacking aren't told apart. Wavenumbers are with the slab held still, so by the reduced mass the stretch of a bond to one of its atoms is too low, by up to about half where that atom is much the lighter. The layer is held still too, so the stretch of a heavy atom's bond to one of its light atoms can be several times too low. The layer's copies are spectators, and whatever the equation names is added to them. Every structure has that same count, which stay whole on the slab but are arranged anew, and its energy is taken against the layer alone, as its own search arranged it, which needn't be the lowest way. What is added can squeeze the spectators into the rest of a small cell, which can cost more than on a wide face at this coverage. Only a metal atom that is added, bare or in a complex, may bond to spectators, and not if one of its ligands is their like. Any other bond to one counts as another species, and so as another step. Whether such a layer would form, or last at a process's temperature, isn't tested here. Each reactant and product is at its lowest found, in a cell of its own with the whole layer. But Ni(CH2CHCH2)2* was sought by landing the free molecule, so a lower form may lie behind a barrier. A path may pass through such a form, and the values still count from the given one.", "the_layer_alone_in_rev-vdW-DF2": {"copies_by_their_bonds": {"N to 1 Ni and 1 Si": 3}, "it_rebuilds_the_face": "It moves atoms of the slab by up to about 0.8 Å."}, "search": "The learned potential PET-MAD began 18 scans and 40 guesses with the bonds half made, tried tops in 64 further arrangements of the spectators, and refined the lowest. DFT tried 3 of its lowest paths, and a lower one may exist. Moves between sites, of the spectators too, are taken to be faster than the step.", "known_errors": ["Against 15 barriers of small molecules on Ru, Rh, Ir and NiAl, derived from measurements (three are those of functionals that match molecular beams, one of them RPBE), the mean absolute error was 0.41 eV (46% of the mean size) in rev-vdW-DF2, 0.50 (55%) in r²SCAN+rVV10, 0.35 (39%) in optB88-vdW and 0.16 (18%) in RPBE. On average rev-vdW-DF2 put the 7 from the gas 0.56 eV (77%) too low, the 5 splittings on the surface 0.29 eV (31%) too low and the 3 recombinations 0.28 eV (22%) too high. In rev-vdW-DF2, 29 differences between them of over 0.2 eV (0.87 on average) were 58% off, and 86% had the right sign. So rev-vdW-DF2 missed our pass mark (0.2 eV and 25%, with differences under 50% off and 85% right in sign). RPBE met it. Trends between faces are barely tested. No measured case had a halogen, a precursor or a large ligand, or was on Mo or a silicide.", "In all 26 whole reactions that were checked against tabulated enthalpies (of metal halides, carbonyls and RuO₄), all four methods put the way from the gaseous precursor to the film too far uphill, by a mean 1.6 to 1.9 eV a molecule (47% to 57% of the mean size). Their spread doesn't show this error, and how it's shared among the steps is unknown.", "That check is of clean faces. Among spectators only two values were checked, water's binding among O on Ru and CO's barrier to burning among O on Rh (with 0.44 of a layer, against the measured 0.5), and the mean absolute error was 0.18 eV (20% of the mean size) in rev-vdW-DF2, 0.33 (37%) in r²SCAN+rVV10, 0.18 (21%) in optB88-vdW and 0.27 (30%) in RPBE. These are too few for a pass.", "A lower arrangement may exist. A fragment that is no step's reactant has seldom had such a start.", "Of 161 random states and tops on covered faces, a search twice as long from another seed found one lower by over 0.1 eV for 29 (18%), by 1.12 eV at most, and only a higher one for 25. It found one for 1 of the 2 that had none.", "In 14 random cases with no spin in the narrower cells, VASP's r²SCAN+rVV10 gave the saddles' heights over their two ends within 0.008 eV of this program's on average (1.0% of their mean size), and 0.04 eV at worst."], "outcome": "The top is a saddle that was converged on DFT's forces, with a negative curvature along its mode. DFT relaxations from its two sides gave the structures before and after it. Those could stop at 0.05 eV/Å, so either may be a shelf and no true minimum.", "top_above_the_reactants_eV": {"covered": {"rev-vdW-DF2": 0.77, "r²SCAN+rVV10": 0.62, "optB88-vdW": 0.91, "RPBE": 0.93, "range": "0.31 eV, 38% of their mean size (0.29 eV without RPBE)"}, "clean": {"rev-vdW-DF2": 0.75, "r²SCAN+rVV10": 0.75, "optB88-vdW": 0.83, "RPBE": 0.82}}, "top_above_the_free_molecule_eV": {"covered": {"rev-vdW-DF2": -0.71, "r²SCAN+rVV10": -1.15, "optB88-vdW": -0.47, "RPBE": 1.81, "range": "2.96 eV, 286% of their mean size (0.68 eV without RPBE)", "signs": "differ, but only by RPBE's"}, "clean": {"rev-vdW-DF2": -2.29, "r²SCAN+rVV10": -2.61, "optB88-vdW": -2.1, "RPBE": -0.55}}, "rise_of_the_top_from_the_clean_face_eV": {"rev-vdW-DF2": 1.59, "r²SCAN+rVV10": 1.46, "optB88-vdW": 1.63, "RPBE": 2.36, "range": "0.90 eV, 51% of their mean size (0.17 eV without RPBE)", "signs": "agree"}, "entrance": "PET-MAD pressed the molecule through the layer onto the slab and lifted it off in several ways, and DFT relaxed only the highest point of the lowest one or two, with the height of its centre held and springs that keep its bonds from stretching far, which can raise it. A point whose layer then moved by over 0.8 Å is passed over, so the easiest way in may be lower. It lay 4.8 Å from the slab, and at -0.19 eV against the free molecule in rev-vdW-DF2. So no clear barrier over the gas was seen, but the potential may hide one further in.", "rates": {"about": "By transition-state theory, at kT/h over the highest in free energy of the top and the two sides, with no tunnelling, diffusion or count of equivalent paths. Where two fragments meet, a constant is per site, and is to be multiplied by both coverages. The adsorbate's atoms vibrate harmonically on a rigid slab, with imaginary modes and those under 50 cm⁻¹ raised to that, which understates the entropy of what is loosely bound. They leave out the layer's own vibrations and the entropy of its arrangements. The products apart have no energy here, so no rise to them is counted.", "°C": [200, 300, 400], "forward": {"rev-vdW-DF2_zero_point_change_to_the_top_eV": -0.15, "rev-vdW-DF2_prefactor_over_the_top_at_300_°C_per_s": "3.1e+12", "log10_rate_constant_per_s": {"rev-vdW-DF2": [5.9, 7.1, 7.9], "r²SCAN+rVV10": [7.5, 8.4, 9.0], "optB88-vdW": [4.4, 5.8, 6.9], "RPBE": [4.2, 5.7, 6.7], "range": [3.3, 2.7, 2.3], "range_without_RPBE": [3.1, 2.6, 2.1]}}, "from_the_gas": {"about": "Of an ideal gas that is trapped at every collision, and then either leaves or takes this step, on 15 sites a nm². It assumes a free way to where the path begins, which may be a ready hole in the layer, so the real chance may be orders of magnitude lower.", "collisions_per_site_and_s_at_10_Pa": [6800.0, 6200.0, 5700.0], "log10_chance_per_collision_if_the_way_in_is_free": {"rev-vdW-DF2": [0.0, 0.0, -0.3], "r²SCAN+rVV10": [0.0, 0.0, 0.0], "optB88-vdW": [-0.4, -1.2, -1.8], "RPBE": [-24.4, -21.2, -18.9], "range": [24.4, 21.2, 18.9], "range_without_RPBE": [0.4, 1.2, 1.8]}}}, "in_rev-vdW-DF2": {"apart": {"Ni(CH2CHCH2)2*": "Ni to 2 Ni and 2 Si; C to 2 Ni; C to 1 Ni (×3); H to 1 Ni"}, "along_the_path": {"before": {"eV_against_the_top_on_the_structures_mesh": -0.72, "parting_C2–H3_Å": 1.13, "bonded": "Ni to 4 Ni and 1 Si; C to 1 Ni (×3); H to 1 Ni (×2)"}, "top": {"eV_against_the_top_on_the_structures_mesh": 0.0, "parting_C2–H3_Å": 1.93, "bonded": "Ni to 4 Ni and 1 Si; C to 1 Ni (×4); H to 1 Ni (×2)"}, "after": {"eV_against_the_top_on_the_structures_mesh": -0.12, "parting_C2–H3_Å": 2.68, "bonded": "Ni to 4 Ni and 1 Si; C to 1 Ni (×4); H to 2 Ni; H to 1 Ni"}}, "at_the_top": {"bonds_to_the_slab_Å": {"Ni1–Si(s)": [2.3], "Ni1–Ni(s)": [2.48, 2.56, 2.57, 2.65], "C2–Ni(s)": [1.89], "H3–Ni(s)": [1.5], "C7–Ni(s)": [2.18], "H9–Ni(s)": [1.78], "C10–Ni(s)": [2.33], "C15–Ni(s)": [1.98]}, "own_bonds_Å": {"Ni1–C2": 2.08, "Ni1–C5": 2.03, "C2–C5": 1.4, "Ni1–C7": 2.08, "C5–C7": 1.44, "Ni1–C10": 2.06, "Ni1–C13": 2.07, "C10–C13": 1.43, "C13–C15": 1.44}, "bader_charge_e": -0.56, "bader_charges_e": {"Ni1": 0.31, "C2": -0.25, "C5": -0.09, "C7": -0.21, "C10": -0.2, "C13": -0.09, "C15": -0.18}, "work_function_eV": {"the_layer_alone": 3.64, "with_it": 3.53}, "wavenumbers_cm-1": "494i 118 126 140 160 180 200 210 237 296 377 380 402 409 428 450 480 507 613 685 735 743 813 859 903 919 943 968 970 1001 1005 1045 1154 1182 1185 1229 1356 1360 1390 1423 1431 1736 2644 2813 2822 2989 3007 3018 3071 3089 3100", "to_the_nearest_spectators_Å": ["H17–H(l) 1.88", "H12–H(l) 1.89", "H16–N(l) 1.97"], "structure_Å": "Ni1 0.00 0.00 1.04; C2 -1.93 0.16 1.80; H3 -3.03 1.34 0.75; H4 -2.47 -0.59 2.40; C5 -1.04 1.01 2.47; H6 -0.79 0.87 3.53; C7 -0.27 1.95 1.69; H8 0.57 2.45 2.18; H9 -0.93 2.68 1.13; C10 1.82 -0.44 1.88; H11 2.70 -0.90 1.38; H12 2.08 0.44 2.48; C13 0.83 -1.33 2.38; H14 0.30 -1.06 3.30; C15 0.63 -2.65 1.85; H16 1.53 -3.27 1.69; H17 -0.17 -3.19 2.36; Si(s) -0.03 -0.02 -1.26; Ni(s) -0.42 2.13 -0.48; Ni(s) 2.08 -0.36 -0.43; Ni(s) 0.37 -2.19 -0.06; Ni(s) -2.29 0.31 -0.05; H(l) -0.95 -4.87 2.71; H(l) 3.01 2.05 2.80; N(l) 3.12 -4.42 1.89"}}, "notes": ["Ni(CH2CHCH2)2* is bound differently on the clean face (Ni to 3 Ni and 2 Si; C to 1 Ni (×4); C to 2 Ni; H to 1 Ni), so the two faces' values are of unlike states.", "The two faces' tops are bound in unlike ways, so their difference includes a change of path.", "In RPBE the reactant lies above the free molecule at this structure, so barriers and rates from that state mean little there."], "doubts": ["Some of these results are doubtful; see the notes after them."], "notes_on_the_results": {"doubts": ["In rev-vdW-DF2 1 of 7 starts of Ni(CH2CHCH2)2* didn't stay as they were. The lowest of those became Ni(CH2CHCH2)* + CH2CHCH2*, 0.28 eV above the given state, which may be short-lived."]}, "run_times": ["a search for a fragment's layers with the learned potential PET-MAD (144 atoms): 4,009 s on 16 vCPUs (AMD EPYC).", "anneals by molecular dynamics, and relaxations with a learned potential, and not DFT (99 atoms): 68 s on one shared H100.", "relaxations with a learned potential, and not DFT (99 atoms): 1 s on one shared H100.", "rev-vdW-DF2 relaxation of a slab in our DFT code, 5 runs (99 atoms): 47 to 176 s each on 16 vCPUs (AMD EPYC, Intel Xeon).", "rev-vdW-DF2 single point on a slab in our DFT code, with a search for lower electronic states, 3 runs (99 to 116 atoms): 27 to 607 s each on 16 vCPUs (AMD EPYC, Intel Xeon).", "a search for a fragment's poses with the learned potential PET-MAD (89 atoms): 1,311 s on 16 vCPUs (AMD EPYC).", "a search for a step's saddles with the learned potential PET-MAD, 2 runs (89 to 116 atoms): 1,072 to 1,800 s each on 16 vCPUs (AMD EPYC, Intel Xeon).", "a search for a fragment's poses among spectators with the learned potential PET-MAD (116 atoms): 1,983 s on 16 vCPUs (AMD EPYC).", "rev-vdW-DF2 search for a saddle and its ends in our DFT code, with the learned potential PET-MAD choosing the steps (116 atoms): 1,396 s on 16 vCPUs (Intel Xeon).", "r²SCAN+rVV10 single point on a slab in our DFT code, with a search for lower electronic states, 2 runs (99 to 116 atoms): 137 to 251 s each on 16 vCPUs (AMD EPYC, Intel Xeon).", "optB88-vdW single point on a slab in our DFT code, with a search for lower electronic states, 2 runs (99 to 116 atoms): 55 to 212 s each on 16 vCPUs (AMD EPYC, Intel Xeon).", "RPBE single point on a slab in our DFT code, with a search for lower electronic states, 2 runs (99 to 116 atoms): 34 to 86 s each on 16 vCPUs (AMD EPYC, Intel Xeon).", "rev-vdW-DF2 force constants of an adsorbate by finite differences in our DFT code, 3 runs (116 atoms): 478 to 1,002 s each on 16 vCPUs (AMD EPYC, Intel Xeon)."]}